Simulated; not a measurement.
{"material": "amorphous SiO₂/largely crystalline HfO₂ with an oxide layer of 50% Nb and 50% Sc, at 10.9×10¹⁴ cations/cm²", "family": "thinner and thicker dipole layers between amorphous silica and largely crystalline hafnia", "design": {"dopant": "Nb", "codopant": "Sc", "share": 50, "cations": 12}, "added_cations_1e14_per_cm2": {"Nb": 5.44, "Sc": 5.44}, "method": "Learned potentials made this structure. NEP89 quenched the two films, and PET-MAD relaxed them, and then, with every mass set to 25 u, melted the middle of the stack at 5000 K, held it at 3200 K for 4.5 ps, cooled it to 1400 K in 9 ps and then to 100 K, and relaxed it. r²SCAN at 500 eV (PAW, Γ point, dipole correction) then relaxed it for up to 12 steps, towards 0.12 eV/Å. Atoms tagged 0 stayed where the potentials put them, and those tagged 2 moved as one body. The undoped stacks' and crystalline oxides' values were calculated beforehand in the DFT code, with the same PAW files. A threshold shift is the vacuum step of a blank, which is the same stack with a layer of HfO₂, less this stack's. The blank's layer has as many cations as this one. What HSE06 adds to the blank is taken from a blank with eight. No cell was tested for whether bonds still join the silica to the hafnia.", "check_against_measurements": "At this dose the method failed its check. With La, Al and Y, mean shifts from the blank were 0.37 V off, where predicting no shift gives 0.29, though the three came out in the measured order. From the stack with no layer, which wasn't the check's zero, they were 0.20 V off. The measured values were interpolated or scaled from other doses, and the other elements and quantities are unchecked at this one. No measured shift was compared for Nb. Measured with Sc alone, in other stacks: −0.05 V for a whole film of its oxide, with fixed charge taken out (Adachi et al., ECS Transactions 11(4), 157, 2007).", "limits": "There is no silicon channel, gate metal or fixed charge, and the layer was put at the interface by hand. The potentials have no explicit long-range electrostatics. PET-MAD's energies favour large dipoles more than r²SCAN's do, so it probably exaggerates differences between layers. The slab's free faces can set its gap. The melt's height is fixed by an assumed volume for each oxide, which the added thickness mostly repeats.", "note": "This is one small glass. Its step scatters from glass to glass by 0.6 to 1.2 V, depending on the layer, so only the mean of many is a prediction. A state's shares are as the DFT code divides it among the atoms, and another division would give other shares.", "zero_of_the_shifts": "The blank only adds HfO₂ to HfO₂, which should shift nothing, yet its vacuum step lies 0.41 ± 0.05 V from that of the stack with no layer, for an unknown cause. So the zero of these shifts is unsure by about that much, and those from the blank were mostly more negative than the measured ones. This layer's mean shift is negative from the blank and positive from the stack with no layer, so the calculation doesn't show which way it moves a threshold.", "threshold_shift_of_all_cells_V": {"mean": -0.199, "standard_error": 0.065, "cells": 128, "mean_from_the_stack_with_no_layer": 0.211}, "r2SCAN": {"vacuum_step_hafnia_less_silica_eV": -0.768, "slab_gap_eV": 2.612, "highest_filled_state_shares": {"O": 0.95, "Si": 0.0, "Hf": 0.05, "Sc": 0.0, "Nb": 0.0}, "lowest_empty_state_shares": {"O": 0.33, "Si": 0.01, "Hf": 0.01, "Sc": 0.02, "Nb": 0.64}, "threshold_shift_V": -0.781, "largest_force_left_eV_per_angstrom": 0.707, "dopants": {"Nb": {"effective_coordination_number": 4.72, "oxygen_bond_angstrom": 1.924, "share_of_its_oxygens_on_Si": 0.15, "share_of_its_oxygens_on_Hf": 0.58}, "Sc": {"effective_coordination_number": 5.05, "oxygen_bond_angstrom": 2.1, "share_of_its_oxygens_on_Si": 0.17, "share_of_its_oxygens_on_Hf": 0.57}}, "Si_O_Si_bridges": 43, "oxygens_on_one_Si": 10, "O_O_bonds": 0}, "structure_from_the_learned_potentials": {"cell_angstrom": [10.5, 10.5, 31.0], "elements": "O Si O Si O O O Si O O Si Si O O Si Si O Si O Si O O O O O O Si O O Si Si O Si O O O O O O O O O Si O Si Si Si Si O O O O O O O O Si Si O O O O Si Si O O Si O O O O Si O O Hf O Hf O O O O O O O Hf Hf O Hf O O O O O O O O O O O Hf O Hf O O O Hf Hf O Hf O Hf O O O O Hf O O O O O Hf Hf Hf O Hf O Hf O O O O O Hf Hf O Hf Hf Hf O Hf O Hf O Sc O O O O O O O Nb O O O O Sc Sc O O O Nb Nb Sc Sc O O O O Sc O O O O Nb O Nb O Nb", "tags": "100110101110011100010110001110011100100000011001011110001000101100111110121121111111111222122111222222212111222122212121222111112221211222211122111111111111111111111111111111111111", "positions_angstrom": [[5.805, 1.221, 12.701], [8.084, 5.656, 6.792], [2.458, 1.23, 7.988], [9.576, 6.195, 13.843], [4.729, 6.173, 10.012], [4.621, 7.228, 5.697], [1.797, 1.7, 12.649], [8.967, 0.831, 7.376], [5.759, 6.671, 12.35], [5.728, 8.596, 10.827], [2.231, 1.539, 11.091], [7.81, 8.662, 6.994], [7.625, 8.585, 8.627], [6.625, 4.532, 11.323], [1.636, 6.616, 12.442], [6.684, 9.339, 9.748], [8.011, 5.58, 8.42], [2.859, 3.557, 5.959], [8.404, 7.239, 6.465], [8.143, 4.312, 11.931], [5.014, 1.647, 7.435], [7.624, 6.728, 10.503], [9.096, 0.374, 12.973], [6.356, 9.006, 6.362], [0.539, 3.223, 8.157], [4.599, 8.04, 8.16], [5.007, 1.907, 11.473], [9.18, 4.723, 10.738], [1.966, 5.297, 16.568], [5.016, 5.669, 6.111], [3.93, 6.607, 8.587], [7.556, 10.35, 10.68], [1.235, 7.402, 9.445], [2.711, 5.422, 12.573], [9.648, 1.973, 6.428], [4.716, 5.544, 7.689], [1.051, 0.629, 10.568], [10.43, 6.488, 9.144], [6.643, 5.344, 6.027], [5.637, 10.237, 8.95], [2.336, 6.854, 8.344], [2.965, 3.714, 7.57], [6.07, 1.26, 8.582], [4.24, 3.25, 12.158], [6.118, 6.039, 10.879], [10.417, 3.417, 6.638], [4.815, 8.59, 6.631], [8.511, 9.871, 11.921], [9.85, 0.458, 8.671], [9.732, 9.281, 10.994], [7.543, 8.75, 12.744], [3.725, 0.939, 11.092], [1.814, 7.211, 10.952], [3.967, 4.629, 5.364], [7.546, 1.38, 7.935], [0.984, 8.976, 9.236], [5.994, 8.271, 12.393], [3.644, 0.997, 6.846], [3.87, 9.921, 6.416], [9.304, 4.615, 6.407], [2.252, 2.864, 10.122], [1.226, 3.705, 5.655], [8.906, 5.965, 9.704], [3.529, 4.211, 13.278], [8.76, 9.914, 6.589], [3.258, 1.998, 5.599], [0.063, 10.116, 9.853], [5.033, 8.885, 13.542], [5.796, 2.097, 10.015], [3.599, 0.876, 14.808], [2.732, 8.331, 16.13], [2.073, 2.758, 8.523], [3.157, 10.469, 18.073], [3.24, 9.155, 23.814], [3.546, 0.675, 21.572], [5.794, 10.403, 21.209], [1.487, 8.041, 24.1], [1.49, 2.865, 21.918], [1.501, 7.668, 21.947], [8.487, 1.757, 17.193], [10.076, 6.22, 18.25], [8.644, 0.376, 20.802], [0.2, 0.317, 18.672], [4.468, 6.636, 17.317], [3.338, 7.405, 21.178], [2.744, 3.725, 20.571], [5.143, 7.817, 21.969], [10.238, 0.128, 25.202], [8.487, 4.225, 25.628], [4.986, 4.225, 25.636], [3.406, 9.412, 20.646], [8.489, 1.419, 25.577], [1.49, 9.479, 25.626], [4.91, 2.37, 21.85], [8.382, 8.122, 22.009], [3.176, 1.779, 19.91], [10.237, 9.155, 23.813], [8.486, 9.477, 25.628], [4.987, 6.668, 25.579], [3.239, 5.375, 25.204], [10.235, 1.378, 23.618], [3.24, 0.124, 25.205], [1.484, 6.669, 25.571], [10.454, 8.395, 19.887], [1.484, 1.421, 25.575], [10.043, 7.146, 21.505], [7.556, 8.503, 15.393], [7.84, 7.42, 17.045], [6.738, 0.126, 25.205], [3.24, 3.905, 23.814], [8.486, 2.79, 24.102], [8.196, 5.455, 13.267], [6.734, 3.906, 23.815], [3.239, 1.378, 23.622], [4.988, 9.476, 25.632], [10.26, 1.542, 21.501], [6.732, 6.629, 23.623], [5.595, 7.973, 19.29], [6.735, 9.157, 23.812], [1.402, 0.286, 21.332], [10.237, 6.627, 23.618], [8.486, 8.041, 24.102], [6.736, 5.374, 25.206], [6.558, 4.839, 14.751], [2.635, 7.6, 19.103], [9.695, 4.454, 19.292], [1.391, 4.625, 19.486], [6.949, 3.0, 17.469], [1.49, 4.227, 25.628], [3.239, 6.628, 23.621], [4.991, 1.419, 25.581], [8.198, 9.651, 18.35], [8.489, 6.666, 25.572], [2.875, 5.702, 18.261], [6.844, 1.648, 21.324], [10.239, 3.903, 23.813], [4.988, 8.038, 24.103], [1.489, 2.789, 24.101], [10.238, 5.375, 25.201], [7.034, 1.943, 19.339], [6.657, 8.577, 20.919], [8.482, 2.608, 22.051], [4.987, 2.788, 24.105], [6.736, 1.38, 23.621], [5.463, 0.245, 14.383], [5.459, 8.941, 16.203], [8.361, 2.969, 12.703], [1.809, 7.635, 13.706], [1.046, 10.292, 14.828], [6.339, 4.88, 16.694], [9.904, 2.517, 19.79], [10.453, 8.542, 16.818], [1.935, 1.559, 14.494], [7.367, 10.478, 15.032], [10.139, 5.205, 14.985], [2.124, 2.324, 16.587], [3.655, 5.534, 20.518], [6.613, 6.324, 18.222], [1.567, 9.671, 19.605], [5.157, 1.952, 17.175], [7.196, 3.0, 15.255], [2.459, 3.52, 14.308], [8.912, 0.798, 18.775], [1.094, 8.544, 15.331], [4.221, 8.655, 17.993], [8.603, 1.74, 14.298], [9.69, 5.347, 21.042], [3.634, 3.777, 18.546], [7.976, 7.261, 19.651], [6.476, 6.925, 14.843], [4.533, 7.5, 15.262], [0.077, 6.168, 12.577], [7.705, 4.516, 18.727], [4.674, 4.868, 14.24], [10.213, 3.748, 17.348], [0.736, 3.972, 15.948], [0.087, 2.368, 14.905], [9.328, 7.874, 18.374], [9.401, 7.672, 14.517], [3.456, 1.858, 17.857]]}, "structure_after_r2SCAN": {"cell_angstrom": [10.5, 10.5, 31.0], "elements": "O Si O Si O O O Si O O Si Si O O Si Si O Si O Si O O O O O O Si O O Si Si O Si O O O O O O O O O Si O Si Si Si Si O O O O O O O O Si Si O O O O Si Si O O Si O O O O Si O O Hf O Hf O O O O O O O Hf Hf O Hf O O O O O O O O O O O Hf O Hf O O O Hf Hf O Hf O Hf O O O O Hf O O O O O Hf Hf Hf O Hf O Hf O O O O O Hf Hf O Hf Hf Hf O Hf O Hf O Sc O O O O O O O Nb O O O O Sc Sc O O O Nb Nb Sc Sc O O O O Sc O O O O Nb O Nb O Nb", "tags": "100110101110011100010110001110011100100000011001011110001000101100111110121121111111111222122111222222212111222122212121222111112221211222211122111111111111111111111111111111111111", "positions_angstrom": [[5.88, 1.253, 12.657], [8.084, 5.656, 6.792], [2.458, 1.23, 7.988], [9.786, 6.152, 13.537], [4.79, 6.202, 10.008], [4.621, 7.228, 5.697], [1.898, 1.743, 12.592], [8.967, 0.831, 7.376], [5.873, 6.697, 12.368], [5.832, 8.594, 10.846], [2.308, 1.544, 11.048], [7.81, 8.662, 6.994], [7.625, 8.585, 8.627], [6.668, 4.543, 11.305], [1.82, 6.652, 12.296], [6.72, 9.374, 9.75], [8.011, 5.58, 8.42], [2.859, 3.557, 5.959], [8.404, 7.239, 6.465], [8.202, 4.26, 11.842], [5.014, 1.647, 7.435], [7.702, 6.732, 10.513], [9.199, 0.377, 13.023], [6.356, 9.006, 6.362], [0.539, 3.223, 8.157], [4.599, 8.04, 8.16], [5.073, 1.917, 11.438], [9.21, 4.649, 10.627], [2.226, 5.572, 16.269], [5.016, 5.669, 6.111], [3.93, 6.607, 8.587], [7.59, 10.4, 10.678], [1.242, 7.413, 9.415], [2.961, 5.537, 12.417], [9.648, 1.973, 6.428], [4.716, 5.544, 7.689], [1.118, 0.641, 10.526], [10.43, 6.488, 9.144], [6.643, 5.344, 6.027], [5.637, 10.237, 8.95], [2.336, 6.854, 8.344], [2.965, 3.714, 7.57], [6.07, 1.26, 8.582], [4.313, 3.273, 12.057], [6.181, 6.064, 10.873], [10.417, 3.417, 6.638], [4.815, 8.59, 6.631], [8.564, 9.959, 11.919], [9.85, 0.458, 8.671], [9.766, 9.337, 11.001], [7.609, 8.838, 12.781], [3.799, 0.946, 11.024], [1.988, 7.305, 10.844], [3.967, 4.629, 5.364], [7.546, 1.38, 7.935], [0.984, 8.976, 9.236], [6.061, 8.312, 12.425], [3.644, 0.997, 6.846], [3.87, 9.921, 6.416], [9.304, 4.615, 6.407], [2.289, 2.886, 10.106], [1.226, 3.705, 5.655], [8.931, 5.948, 9.685], [3.676, 4.283, 13.158], [8.76, 9.914, 6.589], [3.258, 1.998, 5.599], [0.099, 10.141, 9.843], [5.029, 9.007, 13.449], [5.853, 2.122, 9.983], [3.764, 1.184, 14.829], [2.532, 8.328, 16.117], [2.073, 2.758, 8.523], [3.391, 10.932, 17.874], [3.769, 9.85, 23.488], [4.148, 1.188, 21.281], [6.205, 11.039, 20.962], [2.017, 8.736, 23.773], [1.971, 3.472, 21.598], [2.01, 8.351, 21.583], [8.745, 1.944, 16.944], [10.402, 6.699, 17.881], [9.1, 0.992, 20.707], [0.446, 0.55, 18.389], [4.743, 7.073, 17.187], [3.909, 7.934, 20.918], [3.294, 4.255, 20.27], [5.654, 8.514, 21.697], [10.768, 0.823, 24.876], [9.016, 4.92, 25.302], [5.515, 4.92, 25.309], [3.896, 9.948, 20.287], [9.019, 2.115, 25.251], [2.019, 10.174, 25.3], [5.403, 3.043, 21.532], [8.908, 8.716, 21.651], [3.72, 2.279, 19.651], [10.766, 9.85, 23.487], [9.016, 10.172, 25.302], [5.516, 7.363, 25.252], [3.768, 6.07, 24.878], [10.764, 2.073, 23.291], [3.769, 0.82, 24.879], [2.014, 7.364, 25.245], [10.799, 8.755, 19.505], [2.013, 2.116, 25.248], [10.562, 7.673, 21.228], [8.057, 8.727, 15.097], [7.866, 7.898, 16.914], [7.267, 0.821, 24.878], [3.77, 4.6, 23.487], [9.015, 3.485, 23.776], [8.342, 5.488, 13.093], [7.263, 4.601, 23.488], [3.769, 2.074, 23.296], [5.518, 10.171, 25.305], [10.777, 2.141, 21.223], [7.262, 7.324, 23.296], [5.914, 8.38, 19.155], [7.264, 9.852, 23.486], [1.861, 0.845, 21.024], [10.767, 7.323, 23.292], [9.016, 8.736, 23.776], [7.266, 6.069, 24.88], [6.677, 5.172, 14.637], [2.968, 8.075, 18.92], [10.042, 4.942, 19.057], [1.787, 5.157, 19.279], [7.309, 3.386, 17.264], [2.02, 4.922, 25.302], [3.768, 7.324, 23.294], [5.52, 2.114, 25.254], [8.337, 10.052, 18.661], [9.018, 7.362, 25.246], [3.038, 6.193, 17.968], [7.347, 2.274, 21.118], [10.768, 4.598, 23.487], [5.517, 8.733, 23.777], [2.019, 3.485, 23.774], [10.768, 6.07, 24.875], [7.482, 2.445, 19.122], [7.22, 9.213, 20.527], [9.0, 3.322, 21.713], [5.516, 3.483, 23.779], [7.266, 2.075, 23.294], [5.536, 0.336, 14.417], [5.278, 9.444, 16.049], [8.486, 2.928, 12.596], [1.896, 7.673, 13.555], [1.286, 10.365, 14.591], [6.485, 5.201, 16.58], [10.338, 2.942, 19.428], [9.986, 8.955, 16.187], [2.044, 1.695, 14.435], [7.492, 10.641, 15.006], [10.395, 5.242, 14.69], [2.328, 2.666, 16.446], [4.161, 6.05, 20.236], [6.785, 6.676, 18.083], [1.931, 10.052, 19.47], [5.518, 2.328, 17.008], [7.553, 3.416, 15.133], [2.509, 3.67, 14.11], [9.255, 1.224, 18.617], [1.092, 8.639, 15.056], [4.52, 9.14, 17.951], [8.765, 1.874, 14.318], [10.184, 5.878, 20.774], [3.898, 4.263, 18.214], [8.286, 7.54, 19.406], [6.646, 7.265, 14.767], [4.649, 7.848, 15.251], [0.281, 6.108, 12.278], [8.084, 4.949, 18.483], [4.831, 4.847, 14.148], [10.441, 4.13, 17.163], [1.038, 4.179, 15.79], [0.266, 2.449, 14.886], [9.491, 8.269, 18.129], [9.648, 7.657, 14.144], [3.794, 2.27, 17.626]]}, "run_times": ["melt and quench of 2 cells with the learned potential PET-MAD, 64 runs (180 atoms): 2,268 to 5,567 s each on 4 vCPUs (AMD EPYC, Intel Xeon).", "r²SCAN relaxation, 128 runs (180 atoms): 93 to 1,139 s each on 16 vCPUs (AMD EPYC, Intel Xeon).", "HSE06 single point, 4 runs (180 atoms): 490 to 1,133 s each on 16 vCPUs (AMD EPYC, Intel Xeon)."]}